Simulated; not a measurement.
{"formula": "La3NdO4Se3", "space_group": "Amm2", "property": "relaxed structure and formation energy", "method": {"name": "r²SCAN", "program": "our DFT code", "known_error": "On compounds of trivalent lanthanides with 4f in the core in our tests, it missed measured volumes by 1.5% and five formation enthalpies by 0.1 eV per atom on average. Its competing phases and elements may have used any of our builds. Put on one zero, their energies agreed within 0.13 meV per atom in nine of ten, but about one magnetic run in fifty ended in another state."}, "notes": ["A learned potential took the relaxation's first steps, and DFT finished it. No distortion of lower symmetry was looked for, except any that an order of spins or orbitals brings, so the crystal may be unstable against one.", "The hull is built from a list of measured and predicted phases of these elements, in the same method. Most of those were relaxed by a learned potential and then loosely by DFT, which in a few left the potential's cell as it was.", "A label such as La1 counts that element's sites, in the structure's order.", "Our list of phases has no other structure of this formula, so none was compared.", "Nd is calculated as trivalent, with its 4f electrons held in the core, so their moment and levels are left out. Its PAW file is pslibrary's, regenerated with an added f projector that was set by agreement with VASP.", "Holding 4f in the core leaves false steps in formation energy from one lanthanide to the next. In our tests against measurement, and relative to La₂O₃, the sesquioxides in plain r²SCAN are bound too weakly by 0.4 eV for each Pr, 0.25 for Nd and 0.1 for Sm, and too strongly by up to 0.1 for Tb to Er and 0.2 for Tm. Gd's and Lu's, with 4f in the valence, are 0.15 and 0.2 too weak on that scale. The steps are smaller in alloys. The energy above the hull mostly cancels these steps. A frozen 4f shell overstates the lanthanides' contraction. In our r²SCAN tests against measured cells, insulators' volumes were typically 2% too large with Pr or Nd and 1 to 2% too small with Dy to Tm, against 0.5% too large with Y, La or Lu.", "The gap in r²SCAN is typically 20 to 30% too narrow, by our tests."], "structure": {"cell": {"a": 8.534, "b": 4.082, "c": 13.191}, "sites": [["La", "2a", 0, 0, 0], ["La", "4c", 0.2385, 0, 0.3152], ["Nd", "2b", 0.5, 0, 0.9815], ["O", "2a", 0, 0, 0.413], ["O", "2b", 0.5, 0, 0.386], ["O", "4c", 0.2462, 0, 0.9103], ["Se", "2a", 0, 0, 0.6892], ["Se", "4c", 0.3543, 0, 0.6391]], "relaxed_in": "r²SCAN", "before_relaxation": {"source": "a calculated one from the Open Quantum Materials Database", "space_group": "Amm2", "cell": {"a": 8.494, "b": 4.076, "c": 13.145}, "sites": [["La", "2a", 0, 0, 0], ["La", "4c", 0.2385, 0, 0.314], ["Nd", "2b", 0.5, 0, 0.9817], ["O", "2a", 0, 0, 0.4121], ["O", "2b", 0.5, 0, 0.385], ["O", "4c", 0.2457, 0, 0.9097], ["Se", "2a", 0, 0, 0.6873], ["Se", "4c", 0.351, 0, 0.6394]]}}, "values": {"formation_energy_eV_per_atom": -3.104, "energy_above_hull_meV_per_atom": 0, "band_gap_eV": 1.84, "gap_is_direct": true, "least_direct_gap_eV": 1.84, "density_g_per_cm3": 6.23, "volume_Å3_per_atom": 20.89, "magnetic_order_without_4f_moments": "none", "dimensions_of_bonding": 3, "is_polar": true, "nearest_neighbours_Å": {"La–O": 2.34, "Nd–O": 2.36, "Se–Se": 2.49}, "neighbours": {"La1": "4 O (2 at 2.34 and 2 at 2.41 Å) and 2 Se at 3.22 Å [5 more Se at 4.08 to 4.10 Å]", "La2": "4 O (2 at 2.40, 1 at 2.41 and 1 at 2.42 Å) and 4 Se (2 at 3.25 and 2 at 3.33 Å)", "Nd": "4 O (2 at 2.36 and 2 at 2.40 Å) and 4 Se at 3.17 Å", "O1": "4 La (2 at 2.34 and 2 at 2.41 Å)", "O2": "2 Nd at 2.40 Å and 2 La at 2.42 Å", "O3": "1 Nd at 2.36 Å and 3 La (2 at 2.40 and 1 at 2.41 Å)", "Se1": "2 Se at 3.09 Å and 6 La (2 at 3.22 and 4 at 3.33 Å)", "Se2": "2 Se at 2.49 and 3.09 Å, 2 Nd at 3.17 Å and 2 La at 3.25 Å"}, "shortest_distances_of_other_pairs_Å": {"La–Nd": 3.74, "La–La": 3.77}, "lowest_mixture_of_other_formulas": [{"formula": "La4O4Se3", "space_group": "Amm2", "share_of_atoms": 0.75, "formation_energy_eV_per_atom": -3.128, "structure_is_from": "the Materials Project"}, {"formula": "Nd4O4Se3", "space_group": "Amm2", "share_of_atoms": 0.25, "formation_energy_eV_per_atom": -3.022, "structure_is_from": "the Materials Project"}], "energy_above_that_mixture_meV_per_atom": -2}, "notes_on_the_results": {"notes": ["Through its 4 O and 2 Se, La1 shares edges with 8 La, and corners with 4 La (La–Se–La 141°) and 2 Nd. Through its 4 O and 4 Se, La2 shares faces with 3 La, edges with 3 La and 3 Nd, and corners with 5 La and 2 Nd. Through its 4 O and 4 Se, Nd shares faces with 2 Nd, edges with 6 La, and corners with 6 La.", "The formation energy is relative to double hcp La, double hcp Nd, O₂ molecules and trigonal Se.", "No moments survive from a start with parallel spins.", "The band gap is direct, at the zone-boundary point k = (0.5, 0, 0). Here k is in the reciprocal axes of the conventional cell."]}, "run_times": {"relaxation_and_ground_state": ["The learned potential PET-OMat, first guess at the structure, which DFT may not use (11 atoms): 7 s on 4 vCPUs (Intel Xeon).", "Our DFT code, r²SCAN single point, 2 runs (11 atoms): 20 s (48 k-points, spin-polarised) and 45 s (162 k-points) on 4 vCPUs (Intel Xeon).", "Our DFT code, r²SCAN relaxation (11 atoms, 48 k-points, 6 steps): 23 s on 4 vCPUs (Intel Xeon).", "Our DFT code, r²SCAN single point with band energies, 2 runs (11 atoms, 48 k-points): 21 s (bands at 20 k-points) and 51 s (bands at 72 k-points) on 4 vCPUs (Intel Xeon).", "Together these used 11 vCPU-minutes."]}}